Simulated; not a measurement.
{"formula": "Li3VO4", "space_group": "Pnma", "property": "infrared spectrum", "method": {"name": "r²SCAN, from the harmonic vibrations at Γ and the Born charges", "program": "dft", "known_error": "In our tests of r²SCAN on 200 measured infrared and Raman lines of 41 crystals, half of the frequencies were within 1.6% and nine in ten within 7%, soft ones worst, but no intensity was compared with a measurement."}, "notes": ["By symmetry, the optical modes are 14Ag + 10B1g + 14B2g + 10B3g, seen in Raman spectra alone; 13B1u + 9B2u + 13B3u, seen in infrared spectra alone; and 10Au, seen in neither.", "Only a few kinds of bond are examined in naming a mode's motion, so it may also stretch others.", "The lines are at their harmonic, transverse frequencies. Stability away from Γ wasn't calculated. Intensities are areas, averaged over directions and for a mole of the formula as it's written. A relative one has the largest as 100, and is null where symmetry forbids the line. Brackets give the direction of the field that is absorbed. Only the main shares of the kinetic energy are given.", "The remaining notes are on the crystal's structure and ground state.", "In a chromate or an alkali metal's vanadate, the gap in r²SCAN can be too wide, as four were by 15 to 23% in our tests."], "caution": "Some of these results are doubtful; see the notes after them.", "structure": {"cell": {"a": 10.795, "b": 6.294, "c": 5.052}, "sites": [["Li", "4c", 0.079, 0.25, 0.1931], ["Li", "8d", 0.1665, 0.5042, 0.812], ["V", "4c", 0.4141, 0.25, 0.8169], ["O", "4c", 0.0635, 0.25, 0.7942], ["O", "4c", 0.4137, 0.25, 0.157], ["O", "8d", 0.1616, 0.5275, 0.2073]], "relaxed_in": "r²SCAN", "starting_structure": "a calculated one from the Materials Project"}, "values": {"infrared_active_lines": 35, "strongest_line_cm-1": 804, "its_intensity_km_per_mol": 895, "total_intensity_km_per_mol": 4754, "highest_polar_longitudinal_frequency_cm-1": 954, "lines": [{"frequency_cm-1": 82, "symmetry": "Au", "relative_intensity": null, "raman_active": false, "kinetic_energy": "O 48%, V 40%", "motion": "shifts VO₄ groups"}, {"frequency_cm-1": 96, "symmetry": "B3u (∥ a)", "relative_intensity": 0, "raman_active": false, "kinetic_energy": "O 47%, V 42%", "motion": "shifts VO₄ groups"}, {"frequency_cm-1": 124, "symmetry": "B3g", "relative_intensity": null, "raman_active": true, "kinetic_energy": "O 66%, Li 23%", "motion": "turns VO₄ groups"}, {"frequency_cm-1": 132, "symmetry": "Ag", "relative_intensity": null, "raman_active": true, "kinetic_energy": "O 53%, V 38%", "motion": "shifts VO₄ groups"}, {"frequency_cm-1": 133, "symmetry": "B1g", "relative_intensity": null, "raman_active": true, "kinetic_energy": "O 61%, V 28%"}, {"frequency_cm-1": 138, "symmetry": "B2g", "relative_intensity": null, "raman_active": true, "kinetic_energy": "V 48%, O 43%", "motion": "shifts VO₄ groups"}, {"frequency_cm-1": 142, "symmetry": "Ag", "relative_intensity": null, "raman_active": true, "kinetic_energy": "O 58%, V 27%", "motion": "shifts VO₄ groups"}, {"frequency_cm-1": 151, "symmetry": "B3g", "relative_intensity": null, "raman_active": true, "kinetic_energy": "O 49%, V 41%", "motion": "shifts VO₄ groups"}, {"frequency_cm-1": 162, "symmetry": "B1g", "relative_intensity": null, "raman_active": true, "kinetic_energy": "O 69%, Li 22%", "motion": "turns VO₄ groups"}, {"frequency_cm-1": 166, "symmetry": "B1u (∥ c)", "relative_intensity": 0, "raman_active": false, "kinetic_energy": "V 46%, O 45%", "motion": "shifts VO₄ groups"}, {"frequency_cm-1": 174, "symmetry": "B2g", "relative_intensity": null, "raman_active": true, "kinetic_energy": "O 49%, V 47%", "motion": "shifts VO₄ groups"}, {"frequency_cm-1": 195, "symmetry": "Au", "relative_intensity": null, "raman_active": false, "kinetic_energy": "O 82%, Li 18%", "motion": "turns VO₄ groups"}, {"frequency_cm-1": 197, "symmetry": "Ag", "relative_intensity": null, "raman_active": true, "kinetic_energy": "O 58%, V 34%"}, {"frequency_cm-1": 212, "symmetry": "B3g", "relative_intensity": null, "raman_active": true, "kinetic_energy": "O 86%", "motion": "turns VO₄ groups"}, {"frequency_cm-1": 225, "symmetry": "B2g", "relative_intensity": null, "raman_active": true, "kinetic_energy": "O 83%", "motion": "turns VO₄ groups"}, {"frequency_cm-1": 228, "symmetry": "B2u (∥ b)", "relative_intensity": 0, "raman_active": false, "kinetic_energy": "O 88%", "motion": "turns VO₄ groups"}, {"frequency_cm-1": 241, "symmetry": "B1u (∥ c)", "relative_intensity": 0, "raman_active": false, "kinetic_energy": "O 88%", "motion": "turns VO₄ groups"}, {"frequency_cm-1": 242, "symmetry": "B1g", "relative_intensity": null, "raman_active": true, "kinetic_energy": "O 75%, V 19%", "motion": "turns VO₄ groups"}, {"frequency_cm-1": 264, "symmetry": "Au", "relative_intensity": null, "raman_active": false, "kinetic_energy": "O 82%, Li 17%", "motion": "turns VO₄ groups"}, {"frequency_cm-1": 269, "symmetry": "B3u (∥ a)", "relative_intensity": 0, "raman_active": false, "kinetic_energy": "O 95%", "motion": "turns VO₄ groups"}, {"frequency_cm-1": 292, "symmetry": "B2u (∥ b)", "relative_intensity": 0, "raman_active": false, "kinetic_energy": "O 70%, Li 23%"}, {"frequency_cm-1": 296, "symmetry": "Ag", "relative_intensity": null, "raman_active": true, "kinetic_energy": "Li 58%, O 35%"}, {"frequency_cm-1": 309, "symmetry": "B2g", "relative_intensity": null, "raman_active": true, "kinetic_energy": "O 67%, Li 32%", "motion": "bends VO₄ groups"}, {"frequency_cm-1": 312, "symmetry": "Au", "relative_intensity": null, "raman_active": false, "kinetic_energy": "Li 73%, O 26%"}, {"frequency_cm-1": 312, "symmetry": "B1u (∥ c)", "relative_intensity": 12, "raman_active": false, "kinetic_energy": "Li 85%"}, {"frequency_cm-1": 312, "symmetry": "Ag", "relative_intensity": null, "raman_active": true, "kinetic_energy": "Li 69%, O 31%"}, {"frequency_cm-1": 314, "symmetry": "B2g", "relative_intensity": null, "raman_active": true, "kinetic_energy": "Li 87%"}, {"frequency_cm-1": 322, "symmetry": "B2u (∥ b)", "relative_intensity": 2, "raman_active": false, "kinetic_energy": "O 50%, Li 44%"}, {"frequency_cm-1": 323, "symmetry": "B1g", "relative_intensity": null, "raman_active": true, "kinetic_energy": "Li 68%, O 28%"}, {"frequency_cm-1": 329, "symmetry": "Au", "relative_intensity": null, "raman_active": false, "kinetic_energy": "O 48%, Li 29%, V 23%", "motion": "bends VO₄ groups"}, {"frequency_cm-1": 329, "symmetry": "B3u (∥ a)", "relative_intensity": 3, "raman_active": false, "kinetic_energy": "Li 86%"}, {"frequency_cm-1": 339, "symmetry": "B3g", "relative_intensity": null, "raman_active": true, "kinetic_energy": "Li 59%, O 39%"}, {"frequency_cm-1": 351, "symmetry": "B1u (∥ c)", "relative_intensity": 16, "raman_active": false, "kinetic_energy": "O 73%, Li 22%", "motion": "bends VO₄ groups"}, {"frequency_cm-1": 351, "symmetry": "B1g", "relative_intensity": null, "raman_active": true, "kinetic_energy": "O 53%, Li 47%"}, {"frequency_cm-1": 354, "symmetry": "B2g", "relative_intensity": null, "raman_active": true, "kinetic_energy": "Li 48%, O 43%"}, {"frequency_cm-1": 356, "symmetry": "Ag", "relative_intensity": null, "raman_active": true, "kinetic_energy": "Li 57%, O 43%"}, {"frequency_cm-1": 358, "symmetry": "B1u (∥ c)", "relative_intensity": 47, "raman_active": false, "kinetic_energy": "Li 78%, O 16%"}, {"frequency_cm-1": 366, "symmetry": "B2u (∥ b)", "relative_intensity": 0, "raman_active": false, "kinetic_energy": "O 56%, Li 29%", "motion": "bends VO₄ groups"}, {"frequency_cm-1": 366, "symmetry": "B2g", "relative_intensity": null, "raman_active": true, "kinetic_energy": "O 51%, Li 43%"}, {"frequency_cm-1": 369, "symmetry": "B3u (∥ a)", "relative_intensity": 0, "raman_active": false, "kinetic_energy": "Li 48%, O 46%"}, {"frequency_cm-1": 375, "symmetry": "B3u (∥ a)", "relative_intensity": 5, "raman_active": false, "kinetic_energy": "Li 45%, O 36%, V 19%"}, {"frequency_cm-1": 377, "symmetry": "B3g", "relative_intensity": null, "raman_active": true, "kinetic_energy": "Li 56%, O 38%"}, {"frequency_cm-1": 380, "symmetry": "B2u (∥ b)", "relative_intensity": 7, "raman_active": false, "kinetic_energy": "Li 55%, O 45%"}, {"frequency_cm-1": 383, "symmetry": "B1u (∥ c)", "relative_intensity": 9, "raman_active": false, "kinetic_energy": "O 70%, V 17%", "motion": "bends VO₄ groups"}, {"frequency_cm-1": 384, "symmetry": "B3u (∥ a)", "relative_intensity": 0, "raman_active": false, "kinetic_energy": "O 85%", "motion": "bends VO₄ groups"}, {"frequency_cm-1": 386, "symmetry": "B1g", "relative_intensity": null, "raman_active": true, "kinetic_energy": "Li 49%, O 48%"}, {"frequency_cm-1": 393, "symmetry": "B1u (∥ c)", "relative_intensity": 3, "raman_active": false, "kinetic_energy": "O 57%, Li 29%", "motion": "bends VO₄ groups"}, {"frequency_cm-1": 400, "symmetry": "Ag", "relative_intensity": null, "raman_active": true, "kinetic_energy": "O 58%, Li 27%, V 15%", "motion": "bends VO₄ groups"}, {"frequency_cm-1": 411, "symmetry": "Au", "relative_intensity": null, "raman_active": false, "kinetic_energy": "O 69%, Li 28%", "motion": "bends VO₄ groups"}, {"frequency_cm-1": 426, "symmetry": "B3u (∥ a)", "relative_intensity": 4, "raman_active": false, "kinetic_energy": "Li 54%, O 33%"}, {"frequency_cm-1": 427, "symmetry": "B3g", "relative_intensity": null, "raman_active": true, "kinetic_energy": "O 67%, Li 31%"}, {"frequency_cm-1": 433, "symmetry": "Ag", "relative_intensity": null, "raman_active": true, "kinetic_energy": "O 80%", "motion": "bends VO₄ groups"}, {"frequency_cm-1": 441, "symmetry": "B3g", "relative_intensity": null, "raman_active": true, "kinetic_energy": "Li 64%, O 34%"}, {"frequency_cm-1": 445, "symmetry": "B2u (∥ b)", "relative_intensity": 60, "raman_active": false, "kinetic_energy": "Li 87%"}, {"frequency_cm-1": 448, "symmetry": "B2g", "relative_intensity": null, "raman_active": true, "kinetic_energy": "O 52%, Li 36%", "motion": "bends VO₄ groups"}, {"frequency_cm-1": 449, "symmetry": "Au", "relative_intensity": null, "raman_active": false, "kinetic_energy": "Li 73%, O 27%"}, {"frequency_cm-1": 459, "symmetry": "B1g", "relative_intensity": null, "raman_active": true, "kinetic_energy": "Li 60%, O 38%"}, {"frequency_cm-1": 463, "symmetry": "B2g", "relative_intensity": null, "raman_active": true, "kinetic_energy": "Li 66%, O 33%"}, {"frequency_cm-1": 465, "symmetry": "Au", "relative_intensity": null, "raman_active": false, "kinetic_energy": "Li 79%, O 21%"}, {"frequency_cm-1": 467, "symmetry": "Ag", "relative_intensity": null, "raman_active": true, "kinetic_energy": "Li 65%, O 35%"}, {"frequency_cm-1": 473, "symmetry": "B3u (∥ a)", "relative_intensity": 57, "raman_active": false, "kinetic_energy": "O 50%, Li 48%"}, {"frequency_cm-1": 473, "symmetry": "B2u (∥ b)", "relative_intensity": 8, "raman_active": false, "kinetic_energy": "Li 64%, O 35%"}, {"frequency_cm-1": 475, "symmetry": "B1g", "relative_intensity": null, "raman_active": true, "kinetic_energy": "Li 63%, O 36%"}, {"frequency_cm-1": 476, "symmetry": "Ag", "relative_intensity": null, "raman_active": true, "kinetic_energy": "Li 89%"}, {"frequency_cm-1": 477, "symmetry": "Au", "relative_intensity": null, "raman_active": false, "kinetic_energy": "Li 68%, O 31%"}, {"frequency_cm-1": 481, "symmetry": "B1u (∥ c)", "relative_intensity": 4, "raman_active": false, "kinetic_energy": "Li 77%, O 22%"}, {"frequency_cm-1": 481, "symmetry": "B3g", "relative_intensity": null, "raman_active": true, "kinetic_energy": "Li 73%, O 27%"}, {"frequency_cm-1": 483, "symmetry": "B2u (∥ b)", "relative_intensity": 4, "raman_active": false, "kinetic_energy": "Li 68%, O 32%"}, {"frequency_cm-1": 486, "symmetry": "B3u (∥ a)", "relative_intensity": 19, "raman_active": false, "kinetic_energy": "Li 88%"}, {"frequency_cm-1": 488, "symmetry": "B1g", "relative_intensity": null, "raman_active": true, "kinetic_energy": "Li 72%, O 28%"}, {"frequency_cm-1": 489, "symmetry": "B1u (∥ c)", "relative_intensity": 0, "raman_active": false, "kinetic_energy": "Li 77%, O 22%"}, {"frequency_cm-1": 492, "symmetry": "Ag", "relative_intensity": null, "raman_active": true, "kinetic_energy": "Li 87%"}, {"frequency_cm-1": 495, "symmetry": "B3g", "relative_intensity": null, "raman_active": true, "kinetic_energy": "Li 67%, O 31%"}, {"frequency_cm-1": 505, "symmetry": "B2g", "relative_intensity": null, "raman_active": true, "kinetic_energy": "Li 93%"}, {"frequency_cm-1": 507, "symmetry": "B1u (∥ c)", "relative_intensity": 2, "raman_active": false, "kinetic_energy": "Li 82%, O 16%"}, {"frequency_cm-1": 508, "symmetry": "B3u (∥ a)", "relative_intensity": 0, "raman_active": false, "kinetic_energy": "Li 87%"}, {"frequency_cm-1": 587, "symmetry": "B2g", "relative_intensity": null, "raman_active": true, "kinetic_energy": "Li 64%, O 35%"}, {"frequency_cm-1": 797, "symmetry": "Ag", "relative_intensity": null, "raman_active": true, "kinetic_energy": "O 69%, V 30%", "motion": "stretches V–O antisymmetrically"}, {"frequency_cm-1": 804, "symmetry": "B1u (∥ c)", "relative_intensity": 89, "raman_active": false, "kinetic_energy": "O 67%, V 32%", "motion": "stretches V–O antisymmetrically"}, {"frequency_cm-1": 804, "symmetry": "B2g", "relative_intensity": null, "raman_active": true, "kinetic_energy": "O 71%, V 27%", "motion": "stretches V–O antisymmetrically"}, {"frequency_cm-1": 804, "symmetry": "B2u (∥ b)", "relative_intensity": 100, "raman_active": false, "kinetic_energy": "O 64%, V 35%", "motion": "stretches V–O antisymmetrically"}, {"frequency_cm-1": 810, "symmetry": "B3g", "relative_intensity": null, "raman_active": true, "kinetic_energy": "O 63%, V 36%", "motion": "stretches V–O antisymmetrically"}, {"frequency_cm-1": 812, "symmetry": "Ag", "relative_intensity": null, "raman_active": true, "kinetic_energy": "O 63%, V 36%", "motion": "stretches V–O antisymmetrically"}, {"frequency_cm-1": 818, "symmetry": "B3u (∥ a)", "relative_intensity": 0, "raman_active": false, "kinetic_energy": "O 72%, V 28%", "motion": "stretches V–O antisymmetrically"}, {"frequency_cm-1": 835, "symmetry": "B2g", "relative_intensity": null, "raman_active": true, "kinetic_energy": "O 64%, V 34%", "motion": "stretches V–O antisymmetrically"}, {"frequency_cm-1": 845, "symmetry": "Au", "relative_intensity": null, "raman_active": false, "kinetic_energy": "O 66%, V 33%", "motion": "stretches V–O antisymmetrically"}, {"frequency_cm-1": 849, "symmetry": "B1u (∥ c)", "relative_intensity": 1, "raman_active": false, "kinetic_energy": "O 98%", "motion": "stretches V–O symmetrically"}, {"frequency_cm-1": 853, "symmetry": "B1g", "relative_intensity": null, "raman_active": true, "kinetic_energy": "O 65%, V 34%", "motion": "stretches V–O antisymmetrically"}, {"frequency_cm-1": 856, "symmetry": "Ag", "relative_intensity": null, "raman_active": true, "kinetic_energy": "O 97%", "motion": "stretches V–O symmetrically"}, {"frequency_cm-1": 857, "symmetry": "B3u (∥ a)", "relative_intensity": 16, "raman_active": false, "kinetic_energy": "O 87%", "motion": "stretches V–O"}, {"frequency_cm-1": 861, "symmetry": "B3u (∥ a)", "relative_intensity": 57, "raman_active": false, "kinetic_energy": "O 73%, V 24%", "motion": "stretches V–O antisymmetrically"}, {"frequency_cm-1": 878, "symmetry": "B2g", "relative_intensity": null, "raman_active": true, "kinetic_energy": "O 90%", "motion": "stretches V–O"}, {"frequency_cm-1": 946, "symmetry": "B1u (∥ c)", "relative_intensity": 0, "raman_active": false, "kinetic_energy": "O 68%, V 30%", "motion": "stretches V–O antisymmetrically"}]}, "ground_state": {"method": "r²SCAN", "program": "dft", "energy_above_hull_meV_per_atom": 5, "magnetic_order": "none"}, "notes_on_the_results": {"notes": ["The second strongest line, at 804 cm⁻¹, is 89% as strong as the strongest, so a small error could make them change places.", "The Born charges, as means over directions and each element's atoms, are 1.12 for Li, 3.19 for V and −1.64 for O. A line's dipole needn't follow from the mean Born charges, since their principal values run from 0.81 to 1.35 for Li and from −2.95 to −0.87 for O.", "The remaining notes are on the crystal's structure and ground state.", "The crystal lies 5 meV per atom above another structure of this formula, a measured one (COD 1528868) in space group Pmn2_1."]}, "run_times": {"this_property": ["r²SCAN DFPT Γ-point phonons, permittivity and Born charges with their ground state (32 atoms, 36 k-points, further k-points of its own for the field's response): 60 s on 16 vCPUs (AMD EPYC)."]}}